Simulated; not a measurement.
{"formula": "ZnIn4Ga", "space_group": "I422", "property": "relaxed structure and formation energy", "method": {"name": "r²SCAN", "program": "dft", "known_error": "On alloys and other crystals with few anions or none in our tests, it missed measured formation enthalpies by 0.05 eV per atom and volumes by 1.5% on average. Its competing phases and elements may have used any of our builds. Put on one zero, their energies agreed within 0.13 meV per atom in nine of ten, but about one magnetic run in fifty ended in another state."}, "notes": ["A learned potential took the relaxation's first steps, and DFT finished it. No distortion of lower symmetry was looked for, except any that an order of spins or orbitals brings, so the crystal may be unstable against one.", "The hull is built from a list of measured and predicted phases of these elements, in the same method. Most of those were relaxed by a learned potential and then loosely by DFT, which in a few left the potential's cell as it was.", "The states at the Fermi level are averaged over about 0.1 eV.", "The formation energy is relative to hcp Zn, tetragonal In and α-Ga.", "Our list of phases has no other structure of this formula, so none was compared."], "structure": {"cell": {"a": 7.047, "c": 5.557}, "sites": [["Zn", "2a", 0, 0, 0], ["In", "8j", 0.1552, 0.6552, 0.25], ["Ga", "2b", 0, 0, 0.5]], "relaxed_in": "r²SCAN", "before_relaxation": {"source": "a calculated one from the Alexandria database", "space_group": "I422", "cell": {"a": 7.362, "c": 5.311}, "sites": [["Zn", "2a", 0, 0, 0], ["In", "8j", 0.1548, 0.6548, 0.25], ["Ga", "2b", 0, 0, 0.5]]}}, "values": {"formation_energy_eV_per_atom": 0.046, "energy_above_hull_meV_per_atom": 59, "cohesive_energy_eV_per_atom": 2.27, "band_gap_eV": 0.0, "states_at_fermi_level_per_eV_per_atom": 0.41, "unenhanced_sommerfeld_coefficient_mJ_per_K2_per_mol_of_atoms": 0.96, "density_g_per_cm3": 7.15, "volume_Å3_per_atom": 23.0, "magnetic_order": "none", "dimensions_of_bonding": 3, "is_polar": false, "nearest_neighbours_Å": {"Zn–Ga": 2.78, "Zn–In": 3.0}, "neighbours": {"Zn": "2 Ga at 2.78 Å and 8 In at 3.00 Å", "In": "2 Zn at 3.00 Å, 2 Ga at 3.00 Å and 7 In (1 at 3.09, 2 at 3.36 and 4 at 3.54 Å)", "Ga": "2 Zn at 2.78 Å and 8 In at 3.00 Å"}, "lowest_mixture_of_other_formulas": [{"formula": "In", "space_group": "Cmce", "share_of_atoms": 0.667, "formation_energy_eV_per_atom": -0.019, "lies_below_the_elements_reference": true, "structure_is_by_analogy": true}, {"formula": "Ga", "share_of_atoms": 0.167}, {"formula": "Zn", "share_of_atoms": 0.167}], "energy_above_that_mixture_meV_per_atom": 59}, "notes_on_the_results": {"notes": ["No moments survive from a start with parallel spins."]}, "run_times": {"relaxation_and_ground_state": ["The learned potential PET-MAD, first guess at the structure, which DFT may not use (6 atoms): 12 s on 4 vCPUs (AMD EPYC).", "r²SCAN single point, 4 runs (6 atoms): from 9 s (256 k-points, light settings) to 14 s (9×9×9 k-mesh) on 4 vCPUs (AMD EPYC), summing to 48 s.", "r²SCAN relaxation (6 atoms, 7×7×7 k-mesh, 4 steps): 14 s on 4 vCPUs (AMD EPYC).", "r²SCAN single point with band energies (6 atoms, 7×7×7 k-mesh, bands at 150 k-points): 18 s on 4 vCPUs (AMD EPYC).", "Together these used 6.1 vCPU-minutes."]}}